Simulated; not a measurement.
{"formula": "Ba2AgHfS5", "space_group": "Cmc2_1", "property": "electric field gradients and quadrupole couplings", "method": {"name": "r²SCAN+rVV10", "program": "dft", "known_error": "In our tests on 74 crystals, 83 quadrupole couplings of various elements lay typically 10% from the measured ones, and within 25% four times in five, though small ones can be far off."}, "notes": ["The gradients are for atoms at rest. Vzz is the tensor's principal value of largest size. A coupling is the size of eQVzz/h, for the isotope's tabulated quadrupole moment Q (Stone, IAEA, INDC(NDS)-0833, 2021). A site's number counts its element's sites in the structure's order.", "Spin–orbit coupling is left out, which can move the gradients at and beside Hf. In our tests it moved some heavy elements' by next to nothing, and Bi's in Bi₂Se₃ by over half."], "caution": "Some of these results are doubtful; see the notes after them.", "values": {"sites": {"Ag": {"Vzz_1e21_V_per_m2": -8.17, "asymmetry": 0.4}, "Ba1": {"Vzz_1e21_V_per_m2": -6.82, "asymmetry": 0.07, "isotope": "137Ba", "quadrupole_coupling_size_MHz": 38.9, "highest_NQR_line_MHz": 19.5}, "Ba2": {"Vzz_1e21_V_per_m2": -10.3, "asymmetry": 0.21, "isotope": "137Ba", "quadrupole_coupling_size_MHz": 58.6, "highest_NQR_line_MHz": 29.5}, "Hf": {"Vzz_1e21_V_per_m2": -12.2, "asymmetry": 0.67, "isotope": "177Hf", "quadrupole_coupling_size_MHz": 997, "highest_NQR_line_MHz": 203}, "S1": {"Vzz_1e21_V_per_m2": 5.6, "asymmetry": 0.91, "Vzz_axis": "towards a neighbouring Ag", "isotope": "33S", "quadrupole_coupling_size_MHz": 9.4, "highest_NQR_line_MHz": 5.31}, "S2": {"Vzz_1e21_V_per_m2": -1.31, "asymmetry": 0.53, "Vzz_axis": "along a", "isotope": "33S", "quadrupole_coupling_size_MHz": 2.2, "highest_NQR_line_MHz": 1.15}, "S3": {"Vzz_1e21_V_per_m2": 3.31, "asymmetry": 0.58, "Vzz_axis": "along a", "isotope": "33S", "quadrupole_coupling_size_MHz": 5.55, "highest_NQR_line_MHz": 2.93}, "S4": {"Vzz_1e21_V_per_m2": -3.55, "asymmetry": 0.95, "Vzz_axis": "at 83° to its shortest bond (to Hf)", "isotope": "33S", "quadrupole_coupling_size_MHz": 5.96, "highest_NQR_line_MHz": 3.4}, "S5": {"Vzz_1e21_V_per_m2": 9.67, "asymmetry": 0.91, "Vzz_axis": "along a", "isotope": "33S", "quadrupole_coupling_size_MHz": 16.2, "highest_NQR_line_MHz": 9.18}}}, "structure": {"cell": {"a": 3.905, "b": 18.152, "c": 12.642}, "sites": [["Ag", "4a", 0, 0.0391, 0], ["Ba", "4a", 0, 0.3708, 0.1383], ["Ba", "4a", 0, 0.3833, 0.7548], ["Hf", "4a", 0, 0.2896, 0.438], ["S", "4a", 0, -0.0028, 0.1782], ["S", "4a", 0, 0.1539, 0.4436], ["S", "4a", 0, 0.1986, 0.0739], ["S", "4a", 0, 0.2114, 0.8035], ["S", "4a", 0, 0.4327, 0.3966]], "relaxed_in": "r²SCAN+rVV10", "starting_structure": "a calculated one from the Alexandria database"}, "ground_state": {"method": "r²SCAN+rVV10", "program": "dft", "energy_above_hull_meV_per_atom": 98, "magnetic_order": "none"}, "notes_on_the_results": {"notes": ["By Löwdin's projections, S1's p orbital along the axis of Vzz holds 1.55 electrons, and the two across it 1.60 each on average; S4's p orbital along the axis of Vzz holds 1.61 electrons, and the two across it 1.55 each on average; S5's p orbital along the axis of Vzz holds 1.43 electrons, and the two across it 1.63 each on average. These counts move charge from anions to cations, so they compare only between sites with like neighbours, and to about 0.03 electron. In our tests such counts followed large changes of a gradient, but not always those of about 10%.", "At Ag, Ba1, Ba2 and Hf, a coarser mesh of k-points may change the gradient by up to a quarter, or by 0.04 × 10²¹ V/m² where it is small.", "Where the asymmetry is near 1, Vzz's sign and axis say little."]}, "run_times": {"this_property": ["r²SCAN+rVV10 single point with electric field gradients, 2 runs (18 atoms): 31 s (240 k-points) and 55 s (540 k-points) on 16 vCPUs (AMD EPYC).", "r²SCAN+rVV10 single point (18 atoms, 240 k-points): 50 s on 16 vCPUs (AMD EPYC).", "Together these used 36 vCPU-minutes."]}}